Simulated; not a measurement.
{"formula": "I", "space_group": "Cmce", "property": "the elastic constants, and the bulk, shear and Young's moduli, in a hybrid", "method": {"name": "small strains in a hybrid, starting from the crystal as relaxed in PBE0", "program": "dft", "run_in": "PBE0", "as_run": ["The DFT code strained the relaxed crystal in PBE0. Its stresses are corrected for a coarse k-mesh by runs of r²SCAN."], "by_quantity": ["bulk modulus: PBE0, Hill's mean"], "in_general": "The crystal is strained slightly along each independent direction, in the hybrid that relaxed it and its own magnetic order. Each cell's atoms are relaxed on a coarse k-mesh, and r²SCAN's change of stress on a fine one corrects for that, except in a magnetic or correlated insulator, or where a strain nearly closes r²SCAN's gap. The moduli are Hill's means at 0 K. The DFT code relaxes the crystal and each strained cell's atoms, and gives the stresses. Our own scripts combine them and fit the constants."}, "notes": ["The DFT code strained the relaxed crystal in PBE0. Its stresses are corrected for a coarse k-mesh by runs of r²SCAN."], "caution": "Some of these results are doubtful; see the notes after them.", "values": {"bulk_modulus_in_GPa": 4, "shear_modulus_in_GPa": 3, "Young's_modulus_in_GPa": 8}, "structure": {"cell": {"a": 8.356, "b": 4.718, "c": 9.942}, "sites": [["I", "8f", 0, 0.1459, 0.1179]], "relaxed_in": "PBE0", "starting_structure": "a measured one from the Crystallography Open Database"}, "notes_on_the_results": {"notes": ["Elastic constants in GPa (atoms relaxed under strains of about 1%, x along a and y in the plane of a and b): C₁₁ = 2.5, C₁₂ = 0.7, C₁₃ = −0.3, C₂₂ = 10.5, C₂₃ = 10.6, C₃₃ = 22.8, C₄₄ = 14.2, C₅₅ = 0.6, C₆₆ = 1.3.", "A polycrystal, by Hill's mean: bulk modulus 4.3 GPa, shear modulus 3.2 GPa, Young's modulus 7.6 GPa, Poisson's ratio 0.21. The crystal is so anisotropic that the mean is only a rough guide, since Reuss's and Voigt's bounds put the bulk modulus between 2.2 and 6.4 GPa and the shear modulus between 1.4 and 4.9 GPa.", "Held at the hybrid's lattice and not its own, and with its atoms relaxed, r²SCAN gives a bulk modulus of 4.4 GPa and a shear modulus of 3.7 GPa."]}, "run_times": {"this_calculation": ["r²SCAN relaxation in a fixed cell for the elastic constants, 7 runs (4 atoms, 108 k-points): from 17 s to 22 s (both of those: 4 steps) on 4 vCPUs (AMD EPYC), summing to 2.4 min.", "PBE0 relaxation in a fixed cell for the elastic constants, 6 runs (4 atoms, 32 k-points, 4 steps): 46 s to 1.8 min each on 16 vCPUs (AMD EPYC), summing to 7.5 min.", "r²SCAN single point for the elastic constants, 12 runs (4 atoms): from 2 s (32 k-points) to 6 s (108 k-points) on 4 vCPUs (AMD EPYC), summing to 44 s.", "Together these used 2.2 vCPU-hours."]}}